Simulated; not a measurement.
{"formula": "Na3GdI2Br4", "space_group": "C2", "property": "magnetic ordering temperature, exchange couplings and magnons", "method": {"name": "r²SCAN+rVV10 fit to collinear orders' energies, with a classical Monte Carlo", "program": "The DFT code and UppASD 6.0.2", "known_error": "Our tests had too few crystals with such spins to give its error."}, "notes": ["These values belong to the calculated collinear order, which may well not be the real one, and another order would have others.", "The couplings are from the energies of collinear orders, with the relaxed crystal held. 14 runs were made, in cells of up to 40 atoms. The k-meshes have 8 to 18 points.", "The model leaves out anisotropy, which can hold a collinear order against a small gain.", "The Curie–Weiss temperature is much rougher than an ordering temperature, and can have the wrong sign where couplings compete.", "A coupling's neighbours are the number of such pairs that an atom of its first site has, on average.", "With the same couplings, quantum spins S would have mean-field and Curie–Weiss temperatures (S + 1)/S times as large as these classical ones.", "The model leaves out the spins' dipolar energy, which matters where they order at a few kelvin.", "The values leave out spin–orbit coupling.", "The remaining notes are on the crystal's structure and ground state.", "The gap of a halide in r²SCAN+rVV10 is typically 25 to 35% too narrow, by our tests.", "With spin–orbit coupling a gap in r²SCAN+rVV10 is usually too narrow, so it needn't be nearer the real one than the gap without.", "r²SCAN+rVV10 can choose the wrong magnetic order, or give one to a crystal that really has none."], "caution": "Some of these results are doubtful; see the notes after them.", "structure": {"cell": {"a": 7.532, "b": 12.646, "c": 7.506, "beta": 112.36}, "sites": [["Na", "2a", 0, 0, 0], ["Na", "2a", 0, 0.322, 0], ["Na", "2b", 0, 0.4932, 0.5], ["Gd", "2a", 0, 0.6726, 0], ["I", "4c", 0.258, 0.5021, 0.2624], ["Br", "4c", 0.226, 0.6613, 0.7719], ["Br", "4c", 0.2501, 0.8296, 0.2284]], "relaxed_in": "r²SCAN+rVV10", "starting_structure": "a calculated one, made by putting other elements into a structure from the Materials Project or the Crystallography Open Database and relaxing it with the learned potential PET-OMat"}, "values": {"curie_temperature_K": null, "mean_field_temperature_K": null, "curie_weiss_temperature_K": -0.19, "model_keeps_the_order": false, "magnon_bandwidth_meV": null, "mean_spins_with_what_they_induce_μB": {"Gd": 7.0}, "chief_couplings": [{"pair": "Gd–Gd", "distance_Å": 7.36, "neighbours": 4, "J_meV": 0.0}, {"pair": "Gd–Gd", "distance_Å": 7.51, "neighbours": 2, "J_meV": 0.0}, {"pair": "Gd–Gd", "distance_Å": 7.53, "neighbours": 2, "J_meV": 0.0}, {"pair": "Gd–Gd", "distance_Å": 8.37, "neighbours": 2, "J_meV": -0.02}]}, "ground_state": {"method": "r²SCAN+rVV10", "program": "dft", "energy_above_hull_meV_per_atom": 20, "magnetic_order": "ferromagnetic", "kind_of_order_is_decided_in_this_method": false}, "notes_on_the_results": {"notes": ["They are fitted to E = −Σ J e·e over pairs of unit vectors, so a positive J favours parallel spins. There are 4 couplings, out to 8.4 Å, which take in those of longer bonds. The fit misses the energies by 0.00 meV per spin, where those energies span 0.05 meV per spin.", "All of one atom's couplings add up to: Gd −0.05 meV.", "Cooled in UppASD, the model ends in another collinear order, 0.04 meV per spin below this order. In that state the Gd–Gd pairs at 7.36 Å that are parallel in this order have a mean cosine of −1.00, and the Gd–Gd pairs at 8.37 Å that are parallel in this order have a mean cosine of −1.00.", "In a classical Monte Carlo (UppASD) the cooled state orders at 0.08 K, against 0.16 K in mean field. Since that state isn't the collinear order that was calculated, neither of its temperatures is given as a value. In one direction the order has next to no stiffness, so the Monte Carlo's figure depends much on the shape of the sample that was simulated, and isn't given as a value.", "The remaining notes are on the crystal's structure and ground state.", "The magnetic order is undecided, since the lowest states are too close to rank with confidence. The spins lie 7.4 Å or more apart and hardly couple, so they would be paramagnetic at all but the lowest temperatures."]}, "run_times": {"this_property": ["r²SCAN+rVV10 single point, 14 runs (spin-polarised): from 7 s (20 atoms, 16 k-points) to 46 s (40 atoms, 9 k-points) on 16 vCPUs, summing to 5.0 min.", "UppASD, classical Heisenberg Monte Carlo temperature scan with the model's ground state (1 spin and 5 couplings per cell, supercells of some thousands of spins): 23 s on 16 vCPUs (Intel Xeon).", "Together these used 85 vCPU-minutes."]}}